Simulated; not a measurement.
{"formula": "C20H22N2NiO10S2", "space_group": "P-1", "property": "electric field gradients and quadrupole couplings", "method": {"name": "r²SCAN+rVV10", "program": "our DFT code", "known_error": "In our tests on 74 crystals, none a known magnet or with a U, 83 quadrupole couplings lay typically 10% from the measured ones, but small ones can be far off, and in four salts with nearly degenerate d orbitals Fe's Mössbauer splittings were mostly 1.6 to 3 times too large."}, "notes": ["The gradients are for atoms at rest. Vzz is the tensor's principal value of largest size. A coupling is the size of eQVzz/h, for the isotope's tabulated quadrupole moment Q (Stone, IAEA, INDC(NDS)-0833, 2021). A site's number counts its element's sites in the structure's order.", "The gradient at Ni is less sure than the known error says. In our repeats of gradients over 0.3 × 10²¹ V/m² that passed our other checks, our DFT code's and VASP's sizes differed by over a quarter at 17 of 48 sites of Ni and 12 of 44 of Ir, against 4% of all others.", "The gradients are those of the magnetic state, whose order, uneven filling of the orbitals or slight distortion can give a site a gradient or an asymmetry that the structure's symmetry forbids. Where it makes a site's atoms differ, the largest is given. An NQR line leaves out the hyperfine field of that order, which would split it.", "Our tests had no ²H, and no ¹⁴N in a molecule. Where water or a CH₃, NH₃ or NH₄ group turns, a measured coupling is an average, and can be far smaller.", "The remaining notes are on the crystal's structure and ground state.", "Without a U, the gap in r²SCAN+rVV10 of a compound with moments on an open d shell can be several times too narrow.", "r²SCAN+rVV10 can choose the wrong magnetic order, or give one to a crystal that really has none."], "caution": "Some of these results are doubtful; see the notes after them.", "structure": {"cell": {"a": 8.264, "b": 8.543, "c": 9.072, "alpha": 101.6, "beta": 90.37, "gamma": 117.93}, "sites": [["N", "2i", 0.0077, 0.8222, 0.8174], ["H", "2i", 0.068, 0.066, 0.3331], ["H", "2i", 0.0712, 0.2798, 0.5608], ["H", "2i", 0.0841, 0.4653, 0.7377], ["H", "2i", 0.0847, 0.6914, 0.9493], ["H", "2i", 0.202, 0.333, 0.9449], ["H", "2i", 0.2502, 0.1877, 0.8564], ["H", "2i", 0.2516, 0.952, 0.1369], ["H", "2i", 0.3369, 0.0735, 0.0198], ["H", "2i", 0.3954, 0.8563, 0.4716], ["H", "2i", 0.4593, 0.4275, 0.1852], ["H", "2i", 0.468, 0.7738, 0.7], ["Ni", "1a", 0, 0, 0], ["C", "2i", 0.0038, 0.5685, 0.5659], ["C", "2i", 0.0337, 0.1717, 0.3236], ["C", "2i", 0.0359, 0.2933, 0.4506], ["C", "2i", 0.0504, 0.566, 0.7134], ["C", "2i", 0.0506, 0.6933, 0.8343], ["C", "2i", 0.4268, 0.6473, 0.3165], ["C", "2i", 0.429, 0.7466, 0.4617], ["C", "2i", 0.4614, 0.5027, 0.2974], ["C", "2i", 0.4666, 0.699, 0.588], ["C", "2i", 0.4986, 0.4501, 0.4262], ["O", "2i", 0.1459, 0.2072, 0.8851], ["O", "2i", 0.2521, 0.0515, 0.0974], ["O", "2i", 0.2454, 0.7752, 0.1947], ["O", "2i", 0.3307, 0.5711, 0.0247], ["O", "2i", 0.4347, 0.1219, 0.8509], ["S", "2i", 0.3864, 0.7206, 0.1581]], "relaxed_in": "r²SCAN+rVV10", "starting_structure": "a measured one from the Crystallography Open Database"}, "values": {"sites": {"N": {"Vzz_1e21_V_per_m2": -6.71, "asymmetry": 0.18, "Vzz_axis": "at 59° to its shortest bond (to C)", "isotope": "14N", "quadrupole_coupling_size_MHz": 3.32, "highest_NQR_line_MHz": 2.64}, "H1": {"Vzz_1e21_V_per_m2": 2.82, "asymmetry": 0.08, "isotope": "2H", "quadrupole_coupling_size_MHz": 0.195, "highest_NQR_line_MHz": 0.15}, "H2": {"Vzz_1e21_V_per_m2": 2.88, "asymmetry": 0.08, "isotope": "2H", "quadrupole_coupling_size_MHz": 0.199, "highest_NQR_line_MHz": 0.153}, "H3": {"Vzz_1e21_V_per_m2": 2.89, "asymmetry": 0.08, "isotope": "2H", "quadrupole_coupling_size_MHz": 0.2, "highest_NQR_line_MHz": 0.154}, "H4": {"Vzz_1e21_V_per_m2": 2.73, "asymmetry": 0.08, "isotope": "2H", "quadrupole_coupling_size_MHz": 0.188, "highest_NQR_line_MHz": 0.145}, "H5": {"Vzz_1e21_V_per_m2": 3.47, "asymmetry": 0.12, "isotope": "2H", "quadrupole_coupling_size_MHz": 0.24, "highest_NQR_line_MHz": 0.187}, "H6": {"Vzz_1e21_V_per_m2": 3.52, "asymmetry": 0.12, "isotope": "2H", "quadrupole_coupling_size_MHz": 0.243, "highest_NQR_line_MHz": 0.19}, "H7": {"Vzz_1e21_V_per_m2": 3.19, "asymmetry": 0.12, "isotope": "2H", "quadrupole_coupling_size_MHz": 0.22, "highest_NQR_line_MHz": 0.172}, "H8": {"Vzz_1e21_V_per_m2": 3.47, "asymmetry": 0.11, "isotope": "2H", "quadrupole_coupling_size_MHz": 0.24, "highest_NQR_line_MHz": 0.186}, "H9": {"Vzz_1e21_V_per_m2": 2.87, "asymmetry": 0.05, "isotope": "2H", "quadrupole_coupling_size_MHz": 0.198, "highest_NQR_line_MHz": 0.151}, "H10": {"Vzz_1e21_V_per_m2": 2.8, "asymmetry": 0.07, "isotope": "2H", "quadrupole_coupling_size_MHz": 0.193, "highest_NQR_line_MHz": 0.148}, "H11": {"Vzz_1e21_V_per_m2": 2.85, "asymmetry": 0.06, "isotope": "2H", "quadrupole_coupling_size_MHz": 0.197, "highest_NQR_line_MHz": 0.151}, "Ni": {"Vzz_1e21_V_per_m2": -6.97, "asymmetry": 0.54, "isotope": "61Ni", "quadrupole_coupling_size_MHz": 27.3, "highest_NQR_line_MHz": 14.3}, "C1": {"Vzz_1e21_V_per_m2": 3.29, "asymmetry": 0.34}, "C2": {"Vzz_1e21_V_per_m2": 2.92, "asymmetry": 0.81}, "C3": {"Vzz_1e21_V_per_m2": 2.8, "asymmetry": 0.09}, "C4": {"Vzz_1e21_V_per_m2": 3.03, "asymmetry": 0.09}, "C5": {"Vzz_1e21_V_per_m2": 3.04, "asymmetry": 0.85}, "C6": {"Vzz_1e21_V_per_m2": -2.17, "asymmetry": 0.48}, "C7": {"Vzz_1e21_V_per_m2": 2.83, "asymmetry": 0.33}, "C8": {"Vzz_1e21_V_per_m2": 3.08, "asymmetry": 0.15}, "C9": {"Vzz_1e21_V_per_m2": 3.08, "asymmetry": 0.2}, "C10": {"Vzz_1e21_V_per_m2": 2.87, "asymmetry": 0.08}, "O1": {"Vzz_1e21_V_per_m2": -12.7, "asymmetry": 0.77, "isotope": "17O", "quadrupole_coupling_size_MHz": 7.88, "highest_NQR_line_MHz": 2.16}, "O2": {"Vzz_1e21_V_per_m2": -12.5, "asymmetry": 0.75, "isotope": "17O", "quadrupole_coupling_size_MHz": 7.72, "highest_NQR_line_MHz": 2.13}, "O3": {"Vzz_1e21_V_per_m2": 12.3, "asymmetry": 0.19, "isotope": "17O", "quadrupole_coupling_size_MHz": 7.62, "highest_NQR_line_MHz": 2.27}, "O4": {"Vzz_1e21_V_per_m2": 12.5, "asymmetry": 0.14, "isotope": "17O", "quadrupole_coupling_size_MHz": 7.73, "highest_NQR_line_MHz": 2.31}, "O5": {"Vzz_1e21_V_per_m2": 12.4, "asymmetry": 0.16, "isotope": "17O", "quadrupole_coupling_size_MHz": 7.65, "highest_NQR_line_MHz": 2.28}, "S": {"Vzz_1e21_V_per_m2": -1.44, "asymmetry": 0.74, "isotope": "33S", "quadrupole_coupling_size_MHz": 2.41, "highest_NQR_line_MHz": 1.31}}}, "ground_state": {"method": "r²SCAN+rVV10", "program": "our DFT code", "energy_above_hull_meV_per_atom": 185, "magnetic_order": "ferromagnetic", "kind_of_order_is_decided_in_this_method": false}, "notes_on_the_results": {"notes": ["By Löwdin's projections, N's p orbital along the axis of Vzz holds 1.55 electrons, and the two across it 1.19 each on average. These counts move charge from anions to cations, so they compare only between sites with like neighbours, and to about 0.03 electron. In our tests such counts followed large changes of a gradient, but not always those of about 10%.", "Where the asymmetry is near 1, Vzz's sign and axis say little.", "The remaining notes are on the crystal's structure and ground state.", "Its volume ends 5% smaller than in the measured structure from which it began. The calculation leaves out thermal and zero-point expansion.", "The magnetic order is undecided, since the lowest states are too close to rank with confidence. The spins lie 8.3 Å or more apart and hardly couple, so they would be paramagnetic at all but the lowest temperatures."]}, "run_times": {"this_property": ["Our DFT code, r²SCAN+rVV10 single point with electric field gradients (57 atoms, 80 k-points, spin-polarised): 72 s on 16 vCPUs (AMD EPYC).", "Our DFT code, r²SCAN+rVV10 single point (57 atoms, 80 k-points, spin-polarised): 2.5 min on 16 vCPUs (AMD EPYC).", "Together these used 59 vCPU-minutes."]}}